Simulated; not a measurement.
{"formula": "Cs2Br5Cl12", "space_group": "C2/m", "property": "band gap", "method": {"name": "HSE06, without phonons or spin–orbit coupling", "program": "dft", "known_error": "We have no test on such magnets, and in our tests on 44 magnetic insulators of 3d metals HSE06 missed the measured gap by 0.7 eV on average."}, "notes": ["Whether the gap is direct is judged in the zone of the magnetic cell, which is twice as large as the crystal's primitive cell and folds its bands.", "The remaining notes are on the crystal's structure and ground state.", "DFT overbinds the Cl₃⁻ ion. In our test of the free ion, Cl⁻ and Cl₂ bind by 1.07 eV in CCSD(T), but by 1.50 in r²SCAN and 1.29 in HSE06. So a crystal that holds it can seem more stable than it is, by about that difference for each ion. In our tests on three salts of Br₃⁻ and I₃⁻, which are measured from the solid halogens, r²SCAN and HSE06 differed by under 0.1 eV, against 0.6 to 0.7 for those of F₃⁻.", "r²SCAN+rVV10 can choose the wrong magnetic order, or give one to a crystal that really has none."], "caution": "The crystal's structure or ground state is in some doubt; see the notes after the results.", "structure": {"cell": {"a": 11.103, "b": 12.783, "c": 8.986, "beta": 110.83}, "sites": [["Cs", "4g", 0, 0.221, 0], ["Br", "2c", 0, 0, 0.5], ["Br", "4i", 0.0973, 0, 0.2902], ["Br", "4i", 0.406, 0, 0.1691], ["Cl", "4i", 0.2049, 0, 0.9638], ["Cl", "4i", 0.3912, 0, 0.5966], ["Cl", "8j", 0.1721, 0.2835, 0.7223], ["Cl", "8j", 0.2299, 0.3405, 0.3335]], "relaxed_in": "r²SCAN+rVV10", "starting_structure": "a calculated one from the Alexandria database"}, "values": {"band_gap_eV": 0.68, "gap_type": "direct", "least_direct_gap_eV": 0.68, "sizes_of_the_largest_moments_within_atomic_spheres_μB": {"Br": 0.23}}, "ground_state": {"method": "r²SCAN+rVV10", "program": "dft", "energy_above_hull_meV_per_atom": 71, "band_gap_eV": 0.21, "magnetic_order": "antiferromagnetic"}, "notes_on_the_results": {"notes": ["The remaining notes are on the crystal's structure and ground state.", "The crystal's relaxation moved far from the starting structure."]}, "run_times": {"this_property": ["HSE06 single point with band energies, 3 runs (38 atoms, 4 k-points, spin-polarised): from 2.4 min (bands at 15 k-points) to 2.8 min (bands at 14 k-points) on 32 vCPUs (Intel Xeon), summing to 7.8 min."]}}